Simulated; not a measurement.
{"formula": "FeTaO4", "space_group": "Pbcn", "property": "electric field gradients and quadrupole couplings", "method": {"name": "r²SCAN+U (U = 2.5 eV on Fe)", "program": "dft", "known_error": "In our tests on 74 crystals, none a known magnet or with a U, 83 quadrupole couplings lay typically 10% from the measured ones, but small ones can be far off, and in four salts with nearly degenerate d orbitals Fe's Mössbauer splittings were mostly 1.6 to 3 times too large."}, "notes": ["The gradients are for atoms at rest. Vzz is the tensor's principal value of largest size. A coupling is the size of eQVzz/h, for the isotope's tabulated quadrupole moment Q (Stone, IAEA, INDC(NDS)-0833, 2021). A site's number counts its element's sites in the structure's order.", "Spin–orbit coupling is left out, which can move the gradients at and beside Ta. In our tests it moved some heavy elements' by next to nothing, and Bi's in Bi₂Se₃ by over half.", "The gradients are those of the magnetic state, whose order, uneven filling of the orbitals or slight distortion can give a site a gradient or an asymmetry that the structure's symmetry forbids. Where it makes a site's atoms differ, the largest is given. An NQR line leaves out the hyperfine field of that order, which would split it.", "The remaining notes are on the crystal's structure and ground state.", "In our tests on oxides, the gap in r²SCAN with a U missed measured ones by 0.5 eV on average, and was about as often too wide as too narrow.", "r²SCAN+U can choose the wrong magnetic order, or give one to a crystal that really has none."], "caution": "Some of these results are doubtful; see the notes after them.", "values": {"sites": {"Fe": {"Vzz_1e21_V_per_m2": -3.17, "asymmetry": 0.98}, "Ta": {"Vzz_1e21_V_per_m2": 21.2, "asymmetry": 0.74, "isotope": "181Ta", "quadrupole_coupling_size_MHz": 1626, "highest_NQR_line_MHz": 328}, "O1": {"Vzz_1e21_V_per_m2": -4.3, "asymmetry": 0.94, "Vzz_axis": "at 67° to its shortest bond (to Ta)", "isotope": "17O", "quadrupole_coupling_size_MHz": 2.66, "highest_NQR_line_MHz": 0.71}, "O2": {"Vzz_1e21_V_per_m2": -3.29, "asymmetry": 0.07, "Vzz_axis": "at 87° to its shortest bond (to Ta)", "isotope": "17O", "quadrupole_coupling_size_MHz": 2.04, "highest_NQR_line_MHz": 0.611}}}, "structure": {"cell": {"a": 4.678, "b": 5.633, "c": 10.066}, "sites": [["Fe", "4a", 0, 0, 0], ["Ta", "4c", 0, 0.332, 0.25], ["O", "8d", 0.2126, 0.2712, 0.0856], ["O", "8d", 0.2276, 0.0381, 0.3293]], "relaxed_in": "r²SCAN+U (U = 2.5 eV on Fe)", "starting_structure": "a calculated one from the Alexandria database"}, "ground_state": {"method": "r²SCAN+U", "program": "dft", "energy_above_hull_meV_per_atom": 10, "magnetic_order": "antiferromagnetic"}, "notes_on_the_results": {"notes": ["By Löwdin's projections, O1's p orbital along the axis of Vzz holds 1.75 electrons, and the two across it 1.67 each on average; O2's p orbital along the axis of Vzz holds 1.72 electrons, and the two across it 1.65 each on average. These counts move charge from anions to cations, so they compare only between sites with like neighbours, and to about 0.03 electron. In our tests an imbalance of under 0.2 electron followed the gradient poorly.", "Where the asymmetry is near 1, Vzz's sign and axis say little.", "The remaining notes are on the crystal's structure and ground state.", "The crystal lies 10 meV per atom above another structure of this formula, one from the Materials Project in space group P2/c."]}, "run_times": {"this_property": ["r²SCAN+U single point with electric field gradients (24 atoms, 150 k-points, spin-polarised): 31 s on 16 vCPUs (AMD EPYC).", "r²SCAN+U single point (24 atoms, 150 k-points, spin-polarised): 38 s on 16 vCPUs (AMD EPYC).", "Together these used 18 vCPU-minutes."]}}